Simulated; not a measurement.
{"formula": "C30H24N6", "space_group": "P-1", "property": "spin–orbit splittings at the band edges", "method": {"name": "r²SCAN with spin–orbit coupling", "program": "dft", "known_error": "In our tests on 11 semiconductors with no atom heavier than tellurium, r²SCAN's split-off energies were typically 5% under the measured ones (in Carrier and Wei, arXiv:cond-mat/0403409), while its gaps are usually too narrow, and its spin splittings have had only one test against measurement (Sakano et al., arXiv:1205.3005)."}, "notes": ["The bands, and so the gap, were made self-consistent with spin–orbit coupling, with no atom moved.", "The crystal has an inversion, which with time reversal keeps every level twofold, so no band's spins are split.", "Coordinates of k are in the reciprocal axes of the conventional cell."], "caution": "The crystal's structure or ground state is in some doubt; see the notes after the results.", "structure": {"cell": {"a": 4.908, "b": 10.481, "c": 12.259, "alpha": 81.29, "beta": 83.15, "gamma": 84}, "sites": [["C", "2i", 0.022, 0.3466, 0.1578], ["C", "2i", 0.037, 0.7524, 0.1258], ["C", "2i", 0.0507, 0.675, 0.322], ["C", "2i", 0.0794, 0.2427, 0.7633], ["C", "2i", 0.0849, 0.0307, 0.5247], ["C", "2i", 0.2029, 0.5852, 0.7861], ["C", "2i", 0.2393, 0.0856, 0.5684], ["C", "2i", 0.2388, 0.6193, 0.6695], ["C", "2i", 0.2669, 0.6707, 0.103], ["C", "2i", 0.2479, 0.9457, 0.8486], ["C", "2i", 0.2791, 0.5929, 0.2979], ["C", "2i", 0.3667, 0.4921, 0.8465], ["C", "2i", 0.3967, 0.5878, 0.1874], ["C", "2i", 0.4126, 0.1538, 0.624], ["C", "2i", 0.4166, 0.0624, 0.8233], ["H", "2i", 0.0238, 0.3228, 0.5917], ["H", "2i", 0.0545, 0.1879, 0.9425], ["H", "2i", 0.0381, 0.9724, 0.8836], ["H", "2i", 0.2358, 0.9037, 0.7733], ["H", "2i", 0.3036, 0.4779, 0.9352], ["H", "2i", 0.3558, 0.6707, 0.0176], ["H", "2i", 0.3452, 0.8713, 0.9074], ["H", "2i", 0.3698, 0.5335, 0.3668], ["H", "2i", 0.431, 0.1052, 0.8981], ["H", "2i", 0.4395, 0.2503, 0.578], ["H", "2i", 0.3725, 0.9669, 0.2085], ["H", "2i", 0.3803, 0.8958, 0.3768], ["N", "2i", 0.2046, 0.2903, 0.1112], ["N", "2i", 0.265, 0.6469, 0.5739], ["N", "2i", 0.3081, 0.163, 0.7395]], "relaxed_in": "r²SCAN+rVV10", "starting_structure": "a measured one from the Crystallography Open Database"}, "values": {"r²SCAN_gap_without_the_coupling_eV": 1.96, "r²SCAN_gap_with_the_coupling_eV": 1.96, "valence_top_at": "near k = (0.29, 0.08, 0.17)", "conduction_bottom_at": "near k = (0.5, 0.27, 0.17)", "valence_spin_splitting_meV": 0, "valence_spin_splitting_coefficient_α_eV_Å": 0, "conduction_spin_splitting_meV": 0, "conduction_spin_splitting_coefficient_α_eV_Å": 0}, "ground_state": {"method": "r²SCAN+rVV10", "program": "dft", "energy_above_hull_meV_per_atom": 307, "magnetic_order": "none"}, "notes_on_the_results": {"notes": ["Without the coupling, neither edge is a threefold level that lies clear of the other bands, so no split-off energy is given.", "The remaining notes are on the crystal's structure and ground state.", "Its volume ends 6% smaller than in the measured structure from which it began. The calculation leaves out thermal and zero-point expansion.", "In our tests on crystals of molecules, so narrow a gap in r²SCAN+rVV10 was typically 25 to 40% narrower than HSE06's, which may itself be too narrow."]}, "run_times": {"this_property": ["r²SCAN single point, 2 runs (60 atoms): 9 s (20 k-points) and 25 s (72 k-points) on 16 vCPUs (Intel Xeon).", "r²SCAN single point with band energies, 3 runs (60 atoms, 20 k-points): from 16 s (bands at 15 k-points) to 31 s (bands at 75 k-points) on 16 vCPUs (Intel Xeon), summing to 72 s.", "r²SCAN+SOC single point with band energies (60 atoms, 20 k-points, with a search for the band edges over many further k-points): 2.5 min on 16 vCPUs (Intel Xeon).", "Together these used 68 vCPU-minutes."]}}